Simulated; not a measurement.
{"material": "amorphous As₂₁Ge₅Te₇₄", "family": "selector and phase-change alloys", "design": {"base": "Te", "second": "Ge", "second_percent": 5, "third": "As", "third_percent": 21, "fourth": null, "fourth_percent": 0}, "nominal_atomic_percent": {"As": 21.0, "Ge": 5.0, "Te": 74.0}, "method": "One cell of this glass, which learned potentials quenched from the melt and DFT then relaxed. One cell's values scatter about the glass's. The melts were cooled under a load, which was chosen to bring six trial glasses near their measured densities. So fast a quench leaves more disorder than a real glass has, and the composition may really crystallise or unmix. The cells were relaxed in r²SCAN+rVV10 at one k-point, without spin, first by VASP and then more tightly by our DFT code, which moved this cell's atoms by up to 0.62 Å. The density, the neighbours, the spectrum and HSE06's levels are our DFT code's, of the cells as it left them. The moduli, the formation energy and any dielectric constant are VASP's, of the cells as VASP had left them. A cell counts as relaxed if no force is over 0.15 eV/Å. A learned potential proposes how the ions follow a strain or a field, and directions in which it slides are pinned. That can leave one cell's modulus a fifth too high. The moduli are Voigt's averages, an upper bound. Neighbours are counted within 0.4 Å of the sum of their covalent radii but not across four-membered rings, and their means are over the atoms. The mean bond length averages each kind of bond's median. The formation energy is from the elements' crystals and molecules, whose runs had their own cutoff and k-meshes, with no correction. The electrons' responses are plain r²SCAN's. The spectrum is our DFT code's, of independent electrons on a 2×2×2 mesh, with the empty bands raised by HSE06's shift. Tauc's line is fitted where α is 100,000 to 400,000 per cm. The index is at 1550 nm, from that spectrum alone. The index leaves out the defects' absorption, below the Tauc gap or under 0.25 eV in r²SCAN. From that cut up to the foot of the range of Tauc's fit, or to 0.2 eV above the cut if that is higher, ε₂ is capped by a curve of Tauc's form, (1 − cut/E)², which is scaled to meet the spectrum there, so that ε₂ falls to zero with no step. That shape is a choice. The cut, and the share of ε₂ that the cap keeps, are the whole glass's. A nearly gapless cell's index can be a fifth from the others'. In plain r²SCAN this cell's gap is 0.64 eV at Γ, but 0.41 eV on the spectrum's mesh, so a gap at Γ overstates its band gap.", "check_against_measurements": {"summary": "Against measurements on chalcogenide films and glasses, this method's mean error, and its root-mean-square error in a change, were: density 3% low and 4% (32 cases, and 1 with no value); Young's modulus 14% low and 20% (32 cases); index 7% high and 11% (18 cases); dielectric constant κ 4% high and 24% (8 cases, and 2 with no value); Tauc gap 22% low and 29% (27 cases). Over amorphous materials of all sorts, they were 1% high and 2% for 50 bond lengths, and 1% high and 13% for 53 coordination numbers. Between like materials the Tauc gap did no better than predicting no change. There were too few cases to judge dielectric constant κ. No formation energy or thermal conductivity was compared. The check didn't have the cap on the spectrum, or our DFT code's relaxation, spectra and levels, so the errors with those are untested.", "properties": {"density": {"bar": "met", "least_change_taken_as_resolved": "10%"}, "Young's modulus": {"bar": "missed, with an error in a change of 20%, against a bar of 13% and 44% for predicting no change", "least_change_taken_as_resolved": "22%"}, "refractive index": {"bar": "missed, with an error in a change of 11%, against a bar of 3.5% and 22% for predicting no change", "least_change_taken_as_resolved": "13%"}, "mean bond length": {"bar": "missed, with an error in a change of 2.7% among films, against a bar of 2% and 22% for predicting no change", "least_change_taken_as_resolved": "4%"}, "mean coordination number": {"bar": "missed, with an error in a change of 13% (15% among films), against a bar of 10% and 69% for predicting no change", "least_change_taken_as_resolved": "17%"}}, "failed": {"Tauc gap, between like materials": "an error in a change of 29%, against a bar of 9% and 24% for predicting no change"}}, "atoms_in_the_cell": {"As": 20, "Ge": 5, "Te": 72}, "density_g_per_cm3": 5.443, "youngs_modulus_gpa": null, "mean_coordination": 2.412, "mean_bond_length_angstrom": 2.695, "formation_energy_ev_per_atom": 0.102, "refractive_index": 4.451, "tauc_gap_ev": 0.736, "bulk_modulus_gpa": null, "shear_modulus_gpa": null, "hse06_gap_between_levels_at_gamma_ev": 0.931, "failures": ["It gave no response to a field. As VASP had left it, its gap in r²SCAN is under 0.25 eV on the spectrum's finer mesh, which is too narrow for a finite field, and its response is left out."], "structure_from_the_learned_potential": {"cubic_cell_side_angstrom": 14.763, "positions_angstrom": {"As": [[5.98, 0.54, 3.182], [1.555, 7.514, 13.46], [3.914, 9.986, 10.8], [6.874, 9.281, 1.988], [9.173, 8.383, 1.585], [0.124, 8.165, 0.647], [2.157, 9.729, 2.265], [12.445, 0.561, 2.881], [0.701, 11.274, 1.025], [6.51, 2.209, 14.272], [11.515, 6.977, 4.334], [4.137, 10.823, 13.132], [10.016, 11.78, 10.72], [10.266, 8.588, 8.65], [8.206, 2.938, 1.172], [14.124, 1.884, 10.936], [6.411, 9.471, 10.73], [3.904, 4.466, 2.532], [1.064, 3.492, 11.777], [2.262, 5.078, 0.752]], "Ge": [[14.352, 5.237, 8.861], [8.246, 7.138, 8.685], [1.209, 11.669, 8.618], [14.155, 14.685, 7.38], [1.749, 11.3, 13.55]], "Te": [[8.445, 5.465, 6.663], [11.384, 10.439, 2.527], [9.357, 6.187, 2.996], [1.243, 3.189, 5.791], [12.26, 3.751, 0.444], [4.417, 1.717, 7.551], [13.441, 11.86, 3.861], [0.394, 9.707, 4.257], [14.431, 6.348, 6.516], [13.502, 7.03, 10.516], [7.329, 9.858, 13.345], [8.67, 0.302, 1.039], [3.887, 8.545, 14.415], [9.09, 12.727, 12.971], [7.329, 12.403, 4.734], [7.272, 2.55, 4.454], [6.175, 8.56, 7.873], [10.368, 0.885, 6.458], [3.682, 10.58, 6.299], [11.535, 3.067, 2.989], [9.013, 10.566, 7.433], [8.6, 7.372, 13.942], [5.987, 5.707, 1.349], [7.406, 1.045, 6.753], [7.604, 11.856, 9.608], [11.888, 10.462, 14.38], [4.564, 7.246, 11.444], [12.398, 7.769, 14.55], [4.568, 1.812, 1.262], [7.772, 11.751, 1.648], [10.197, 0.257, 11.808], [12.018, 13.505, 8.236], [13.453, 1.706, 5.66], [4.006, 4.173, 6.143], [13.555, 11.576, 9.687], [0.888, 2.853, 0.459], [12.765, 3.171, 9.097], [5.111, 2.925, 10.14], [10.39, 9.227, 11.176], [0.997, 0.706, 9.272], [0.553, 9.54, 12.084], [5.185, 12.734, 1.034], [1.621, 9.123, 8.196], [14.59, 14.511, 0.034], [11.351, 14.462, 0.583], [6.106, 6.586, 4.451], [10.975, 9.326, 5.283], [3.865, 0.216, 4.791], [9.632, 4.04, 14.034], [7.813, 5.937, 10.963], [1.086, 12.989, 6.363], [3.924, 11.52, 3.293], [1.953, 4.472, 9.484], [1.825, 13.501, 1.819], [1.183, 13.588, 12.475], [1.881, 1.903, 3.382], [13.618, 8.839, 7.848], [7.745, 1.241, 10.822], [11.215, 5.499, 6.527], [3.318, 6.684, 4.198], [3.896, 1.1, 11.826], [4.417, 6.586, 8.714], [6.945, 9.354, 4.594], [5.43, 4.528, 13.597], [5.451, 12.609, 6.846], [13.982, 5.191, 12.648], [10.608, 13.998, 4.224], [8.98, 2.945, 8.918], [5.862, 13.899, 12.245], [0.422, 6.166, 2.297], [3.196, 12.613, 10.055], [10.398, 4.835, 10.429]]}}, "structure_relaxed_by_dft": {"cubic_cell_side_angstrom": 14.994, "positions_angstrom": {"As": [[6.245, 0.477, 3.042], [1.37, 7.614, 13.593], [3.733, 9.931, 10.919], [6.879, 9.58, 2.034], [9.27, 8.788, 1.884], [14.963, 8.243, 0.597], [1.968, 9.727, 1.797], [12.771, 0.985, 2.493], [0.701, 11.615, 0.775], [6.666, 2.454, 14.507], [11.437, 7.423, 4.689], [4.128, 10.847, 13.252], [9.403, 11.746, 11.014], [10.416, 8.602, 8.866], [8.604, 2.918, 1.01], [14.46, 1.89, 11.444], [6.213, 10.142, 10.447], [3.813, 4.931, 2.628], [1.044, 3.62, 12.476], [2.403, 5.297, 0.567]], "Ge": [[14.719, 5.191, 9.023], [8.214, 7.35, 8.928], [1.065, 11.996, 8.558], [14.528, 0.229, 7.627], [1.742, 11.511, 13.567]], "Te": [[8.339, 5.601, 6.967], [11.844, 10.918, 2.511], [9.362, 6.632, 3.35], [1.868, 3.165, 6.036], [12.375, 4.346, 0.618], [5.155, 1.569, 8.364], [13.694, 12.426, 4.01], [0.308, 9.96, 4.124], [14.567, 6.295, 6.633], [13.887, 7.113, 10.58], [7.229, 9.369, 13.678], [8.993, 0.271, 0.84], [3.645, 8.657, 14.628], [8.59, 11.76, 13.512], [6.889, 12.954, 5.481], [7.592, 2.214, 4.626], [6.093, 8.78, 8.235], [11.207, 1.121, 6.194], [2.77, 10.543, 5.32], [11.555, 3.289, 3.0], [9.436, 10.616, 7.545], [9.068, 7.526, 14.594], [6.078, 5.922, 1.65], [8.119, 0.278, 6.501], [6.723, 12.547, 9.442], [12.345, 10.851, 14.734], [4.18, 7.238, 11.529], [12.426, 8.104, 14.729], [4.891, 2.029, 1.438], [7.818, 12.032, 1.885], [10.74, 13.959, 11.816], [12.339, 13.839, 8.073], [13.901, 2.108, 5.913], [4.747, 3.309, 6.353], [13.708, 11.878, 9.646], [1.377, 2.846, 0.028], [13.074, 3.226, 9.665], [5.643, 2.803, 10.897], [10.755, 9.523, 11.28], [1.11, 0.912, 9.61], [0.485, 9.703, 12.184], [5.516, 13.162, 0.67], [1.717, 9.468, 8.153], [0.091, 14.876, 14.946], [11.686, 0.067, 0.239], [5.623, 7.078, 4.969], [11.269, 9.948, 5.574], [4.154, 14.88, 4.549], [10.085, 3.722, 14.041], [7.851, 6.097, 11.177], [1.165, 13.54, 6.427], [3.909, 11.36, 2.805], [2.14, 4.298, 9.365], [2.172, 13.559, 1.675], [1.112, 13.825, 12.555], [2.013, 1.46, 3.8], [14.007, 8.792, 7.831], [8.653, 0.754, 11.309], [11.086, 5.703, 6.647], [3.02, 7.129, 3.925], [4.051, 0.954, 12.227], [3.88, 6.425, 8.883], [6.849, 9.547, 4.688], [5.654, 4.878, 14.122], [4.773, 12.819, 7.514], [14.055, 5.345, 12.872], [11.218, 14.454, 3.938], [9.308, 2.552, 9.277], [5.86, 13.871, 12.818], [0.309, 6.07, 2.01], [3.012, 12.76, 10.097], [10.276, 4.807, 10.58]]}}, "structure_as_vasp_had_left_it": {"cubic_cell_side_angstrom": 14.965, "positions_angstrom": {"As": [[6.193, 0.434, 3.1], [1.408, 7.602, 13.653], [3.735, 9.817, 10.899], [6.952, 9.609, 1.921], [9.311, 8.712, 1.813], [14.961, 8.292, 0.663], [2.109, 9.778, 1.853], [12.74, 0.863, 2.56], [0.766, 11.593, 0.788], [6.576, 2.391, 14.589], [11.42, 7.239, 4.611], [4.189, 10.795, 13.191], [9.708, 11.623, 10.833], [10.303, 8.435, 8.74], [8.54, 2.913, 1.083], [14.435, 1.996, 11.383], [6.213, 9.661, 10.478], [3.796, 4.942, 2.685], [1.107, 3.728, 12.327], [2.375, 5.341, 0.636]], "Ge": [[14.552, 5.295, 8.923], [8.118, 7.157, 8.734], [1.156, 11.975, 8.631], [14.483, 0.206, 7.612], [1.812, 11.481, 13.55]], "Te": [[8.316, 5.358, 6.819], [11.883, 10.818, 2.598], [9.317, 6.524, 3.25], [1.778, 3.199, 5.951], [12.318, 4.21, 0.507], [5.057, 1.713, 8.258], [13.677, 12.403, 4.114], [0.414, 10.004, 4.153], [14.497, 6.376, 6.517], [13.751, 7.224, 10.477], [7.418, 9.658, 13.699], [8.95, 0.275, 0.875], [3.766, 8.654, 14.635], [9.009, 12.115, 13.252], [7.096, 12.856, 5.469], [7.586, 2.186, 4.583], [5.98, 8.594, 8.093], [11.109, 1.116, 6.253], [2.867, 10.565, 5.41], [11.57, 3.223, 2.946], [9.375, 10.544, 7.491], [8.987, 7.519, 14.472], [6.063, 5.907, 1.681], [8.053, 0.344, 6.578], [7.012, 12.064, 9.584], [12.227, 10.819, 14.754], [4.122, 7.12, 11.509], [12.432, 8.057, 14.758], [4.787, 2.002, 1.556], [7.873, 12.078, 1.874], [10.506, 14.438, 11.894], [12.306, 13.804, 8.146], [13.814, 2.047, 5.87], [4.597, 3.498, 6.285], [13.729, 11.85, 9.689], [1.333, 2.946, 0.001], [12.973, 3.276, 9.605], [5.37, 3.006, 10.799], [10.241, 9.127, 11.259], [1.09, 0.891, 9.585], [0.498, 9.671, 12.22], [5.582, 13.147, 0.592], [1.764, 9.429, 8.185], [0.103, 14.887, 14.84], [11.652, 0.019, 0.256], [5.712, 7.111, 4.882], [11.297, 9.728, 5.584], [4.18, 14.812, 4.742], [9.92, 3.74, 14.004], [7.722, 6.133, 11.104], [1.216, 13.503, 6.479], [3.968, 11.47, 2.859], [1.944, 4.338, 9.366], [2.171, 13.637, 1.593], [1.191, 13.771, 12.477], [1.978, 1.258, 3.899], [13.981, 8.921, 7.709], [8.291, 1.087, 11.414], [11.071, 5.506, 6.554], [3.042, 7.162, 3.977], [3.994, 1.062, 12.261], [3.82, 6.366, 8.831], [7.013, 9.546, 4.596], [5.577, 4.806, 14.137], [5.13, 12.608, 7.532], [14.097, 5.483, 12.78], [11.121, 14.369, 4.011], [9.156, 2.693, 9.313], [5.791, 13.924, 12.719], [0.307, 6.127, 2.112], [3.152, 12.688, 10.149], [10.232, 4.904, 10.582]]}}, "electronic_dielectric_constant": null, "notes_on_the_results": {"why_null": "Values of youngs_modulus_gpa, bulk_modulus_gpa and shear_modulus_gpa that aren't known to be sound are left out."}, "run_times": ["melt and quench on a learned NEP in LAMMPS, and an anneal on PET-MAD-S 1.6, 6 runs (97 to 103 atoms): 909 to 1,011 s each on 4 vCPUs (AMD EPYC).", "r²SCAN+rVV10 relaxation in our DFT code, 6 runs (97 to 103 atoms): 209 to 350 s each on 8 vCPUs (Intel Xeon).", "r²SCAN optical spectrum and HSE06 levels in our DFT code, 6 runs (97 to 103 atoms): 132 to 311 s each on 16 vCPUs (AMD EPYC, Intel Xeon)."]}